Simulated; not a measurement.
{"material": "amorphous Y₂Zr₂O₇ on monolayer WSe₂", "family": "amorphous insulators on monolayer channels", "design": {"channel": "WSe2", "host": "Zr", "guest": "Y", "share": 0.5, "nitrogen": 0}, "what": "one cell of amorphous Y₂Zr₂O₇", "formula": "Y18Zr18O63", "method": "Quenched from the melt with the learned potential PET-MAD, which also gave the vibrations, and relaxed with its cell in r²SCAN (our DFT code). The gap with vibrations is from one snapshot, so its difference from the gap at rest is noisy. A gap is at Γ. It passes over one filled level for every 20 anions, and up to as many empty ones that are spread over fewer than ten atoms. The optical permittivity is from r²SCAN in VASP.", "check_against_measurements": {"summary": "This method failed its check, against 20 barriers for holes by photoemission on MoS₂ and WS₂ of one or more layers. A change of insulator was 1.31 eV off (root mean square), where 0.5 was allowed and predicting no change gives 1.28. The values were 1.0 eV off, and the worst, one each of TiO₂ and ZnO, 2.5 eV. Three changes of channel on silica were 0.95 eV off, against 0.57. Six conduction edges by internal photoemission were from 0.4 eV too low to 1.4 eV too high. These figures are from before hydrogen was tethered to the anions in the melt. The channel's gap, which the barrier for electrons subtracts, is unchecked, as are the density, the permittivity and the bonds.", "properties": {}}, "caveats": ["By our own rule, a cell is partly crystallised if its cations' strongest Bragg peak is over half a perfect crystal's. Glassy ones have 0.15 to 0.4 of it, and some lie between.", "The hybrid's gaps of these glasses can miss those of real films by about 2 eV either way. Silica's is 9.9 eV against a measured 8.9 (Afanas'ev and Stesmans, 2000)."], "quench_ps": 13.8, "partly_crystallised": false, "density_g_cm3": 5.273, "optical_permittivity_zz": 4.245, "gap_ev": {"r2scan": 4.077, "hse06": 5.142, "dielectric_dependent_pbe0": 5.773, "dielectric_dependent_pbe0_with_vibrations": 5.499}, "cations": {"Y": {"anions_around": 6.944, "median_bond_angstrom": 2.312}, "Zr": {"anions_around": 6.444, "median_bond_angstrom": 2.126}}, "largest_force_left_ev_angstrom": 0.217, "structure_from_learned_potential": {"lattice_angstrom": [[11.107, 0.0, 0.0], [0.0, 11.107, 0.0], [0.0, 0.0, 11.107]], "sites_fractional": [["Y", 0.908, 0.7959, 0.9325], ["O", 0.59, 0.4557, 0.8822], ["O", 0.0179, 0.207, 0.2228], ["Zr", 0.5776, 0.1518, 0.729], ["Y", 0.344, 0.955, 0.2408], ["Zr", 0.152, 0.9766, 0.9989], ["Zr", 0.6839, 0.7054, 0.6376], ["Y", 0.9602, 0.0141, 0.2456], ["O", 0.422, 0.302, 0.0301], ["O", 0.0594, 0.1547, 0.9869], ["O", 0.3393, 0.3884, 0.4971], ["Zr", 0.3896, 0.412, 0.883], ["O", 0.6923, 0.731, 0.3187], ["O", 0.0129, 0.5521, 0.627], ["O", 0.3785, 0.5112, 0.7266], ["Zr", 0.77, 0.2268, 0.4974], ["Zr", 0.6042, 0.9689, 0.5077], ["O", 0.9076, 0.7997, 0.7415], ["Y", 0.6699, 0.8408, 0.1567], ["Zr", 0.4275, 0.1175, 0.0081], ["O", 0.1169, 0.055, 0.6472], ["O", 0.2263, 0.6023, 0.5089], ["O", 0.0497, 0.6651, 0.0244], ["O", 0.4715, 0.0469, 0.6074], ["Zr", 0.9543, 0.5059, 0.4696], ["Y", 0.1963, 0.4645, 0.6543], ["O", 0.9354, 0.078, 0.8001], ["O", 0.8172, 0.2846, 0.0341], ["Zr", 0.8368, 0.8004, 0.4109], ["Y", 0.0328, 0.486, 0.9111], ["Y", 0.1425, 0.7924, 0.3861], ["O", 0.8576, 0.4976, 0.2687], ["O", 0.5574, 0.9539, 0.3252], ["O", 0.1596, 0.5996, 0.8093], ["Y", 0.4132, 0.241, 0.3753], ["Y", 0.6762, 0.5345, 0.3526], ["O", 0.7759, 0.2365, 0.3047], ["Y", 0.1728, 0.2747, 0.0968], ["O", 0.5763, 0.5858, 0.5433], ["O", 0.3693, 0.5402, 0.0161], ["Y", 0.085, 0.7395, 0.6839], ["O", 0.8058, 0.6972, 0.0857], ["O", 0.1328, 0.8535, 0.8629], ["O", 0.9967, 0.8345, 0.511], ["O", 0.2614, 0.8557, 0.0811], ["Zr", 0.0865, 0.1864, 0.8047], ["Zr", 0.8907, 0.3278, 0.1854], ["O", 0.5998, 0.1609, 0.4365], ["O", 0.4888, 0.0334, 0.8473], ["O", 0.7648, 0.028, 0.15], ["O", 0.4881, 0.1609, 0.2013], ["O", 0.0303, 0.4352, 0.1096], ["Zr", 0.6474, 0.1073, 0.2598], ["O", 0.814, 0.6377, 0.5027], ["O", 0.6848, 0.175, 0.8695], ["Zr", 0.1256, 0.185, 0.5132], ["Y", 0.7676, 0.3532, 0.8375], ["O", 0.4506, 0.2787, 0.7583], ["O", 0.3372, 0.8127, 0.3673], ["O", 0.6489, 0.707, 0.8137], ["O", 0.7937, 0.9786, 0.3776], ["O", 0.2512, 0.0815, 0.8709], ["O", 0.6164, 0.5179, 0.1433], ["O", 0.9762, 0.9445, 0.0518], ["O", 0.5384, 0.8167, 0.5999], ["O", 0.9535, 0.7887, 0.2681], ["Zr", 0.5536, 0.8598, 0.9008], ["O", 0.2752, 0.0966, 0.1031], ["Y", 0.8351, 0.0874, 0.9687], ["Y", 0.3147, 0.9647, 0.7191], ["O", 0.75, 0.8584, 0.5681], ["Y", 0.264, 0.7083, 0.9485], ["O", 0.1747, 0.2726, 0.662], ["Y", 0.501, 0.4168, 0.6119], ["O", 0.1397, 0.9547, 0.2813], ["O", 0.5597, 0.7351, 0.033], ["O", 0.3616, 0.5752, 0.2809], ["Zr", 0.9597, 0.6266, 0.1733], ["O", 0.2628, 0.128, 0.4176], ["O", 0.6705, 0.3061, 0.6503], ["Zr", 0.4456, 0.4573, 0.1722], ["O", 0.5096, 0.9641, 0.0704], ["O", 0.5329, 0.3995, 0.3342], ["O", 0.8312, 0.5333, 0.9087], ["O", 0.3905, 0.8113, 0.8355], ["O", 0.2928, 0.3503, 0.2452], ["O", 0.8089, 0.4012, 0.4821], ["O", 0.0736, 0.5925, 0.3295], ["Y", 0.9101, 0.9818, 0.6361], ["O", 0.0893, 0.3761, 0.4543], ["O", 0.248, 0.822, 0.6025], ["Y", 0.3911, 0.712, 0.5189], ["O", 0.2043, 0.3577, 0.9026], ["O", 0.9659, 0.3304, 0.805], ["Zr", 0.667, 0.5898, 0.9784], ["O", 0.9383, 0.1528, 0.5065], ["O", 0.7343, 0.9067, 0.9402], ["Zr", 0.2326, 0.4836, 0.3667], ["O", 0.7196, 0.0779, 0.6178]]}, "structure_after_r2scan": {"lattice_angstrom": [[10.828, 0.047, -0.179], [0.047, 11.784, -0.372], [-0.179, -0.372, 10.505]], "sites_fractional": [["Y", 0.9239, 0.7965, 0.9644], ["O", 0.5943, 0.4581, 0.8996], ["O", 0.0377, 0.1796, 0.2582], ["Zr", 0.5559, 0.1457, 0.6972], ["Y", 0.3604, 0.992, 0.2177], ["Zr", 0.1576, 0.994, 0.9455], ["Zr", 0.7279, 0.7171, 0.6738], ["Y", 0.0388, 0.9765, 0.2671], ["O", 0.416, 0.2928, 0.0014], ["O", 0.0748, 0.1608, 0.9546], ["O", 0.2581, 0.3591, 0.4549], ["Zr", 0.4101, 0.4131, 0.8754], ["O", 0.6835, 0.7605, 0.3416], ["O", 0.0105, 0.5056, 0.6499], ["O", 0.4001, 0.5023, 0.7051], ["Zr", 0.7746, 0.2555, 0.5397], ["Zr", 0.5714, 0.8883, 0.4959], ["O", 0.8945, 0.7032, 0.7754], ["Y", 0.6705, 0.866, 0.1633], ["Zr", 0.4927, 0.1268, 0.0002], ["O", 0.0826, 0.0487, 0.48], ["O", 0.2204, 0.5815, 0.5075], ["O", 0.0525, 0.6426, 0.0261], ["O", 0.4649, 0.0265, 0.5705], ["Zr", 0.9216, 0.5007, 0.4839], ["Y", 0.2124, 0.4423, 0.6484], ["O", 0.9094, 0.0691, 0.7758], ["O", 0.8403, 0.2554, 0.0649], ["Zr", 0.8683, 0.7878, 0.3962], ["Y", 0.0216, 0.5019, 0.8679], ["Y", 0.1866, 0.7459, 0.3932], ["O", 0.8328, 0.482, 0.2776], ["O", 0.5575, 0.9643, 0.3208], ["O", 0.1818, 0.6051, 0.797], ["Y", 0.4151, 0.2795, 0.3495], ["Y", 0.6589, 0.572, 0.3725], ["O", 0.7906, 0.2398, 0.3423], ["Y", 0.2078, 0.2806, 0.0458], ["O", 0.5997, 0.6065, 0.5843], ["O", 0.37, 0.5478, 0.0066], ["Y", 0.0804, 0.7271, 0.6866], ["O", 0.8051, 0.7065, 0.1083], ["O", 0.1026, 0.8319, 0.8656], ["O", 0.0065, 0.8275, 0.5249], ["O", 0.2451, 0.8877, 0.0729], ["Zr", 0.0466, 0.1932, 0.7639], ["Zr", 0.9161, 0.3118, 0.2256], ["O", 0.5697, 0.2537, 0.4792], ["O", 0.4837, 0.0328, 0.8269], ["O", 0.7377, 0.0496, 0.1578], ["O", 0.5156, 0.1657, 0.2088], ["O", 0.0546, 0.4258, 0.1591], ["Zr", 0.664, 0.1098, 0.312], ["O", 0.8276, 0.6483, 0.5055], ["O", 0.6504, 0.1707, 0.901], ["Zr", 0.1262, 0.2121, 0.4455], ["Y", 0.7577, 0.3397, 0.9025], ["O", 0.448, 0.2792, 0.7265], ["O", 0.4423, 0.7795, 0.4589], ["O", 0.6502, 0.6871, 0.8409], ["O", 0.8532, 0.9553, 0.3565], ["O", 0.1753, 0.0419, 0.7596], ["O", 0.5917, 0.5548, 0.1703], ["O", 0.9935, 0.9676, 0.0501], ["O", 0.5693, 0.828, 0.6863], ["O", 0.9992, 0.7817, 0.255], ["Zr", 0.5436, 0.8546, 0.8877], ["O", 0.2985, 0.1038, 0.0488], ["Y", 0.8343, 0.0742, 0.9748], ["Y", 0.2608, 0.9856, 0.5714], ["O", 0.7617, 0.8576, 0.567], ["Y", 0.2509, 0.7123, 0.969], ["O", 0.1666, 0.2517, 0.6358], ["Y", 0.5558, 0.4209, 0.6031], ["O", 0.2278, 0.9133, 0.3421], ["O", 0.5549, 0.7498, 0.0486], ["O", 0.2722, 0.6137, 0.2555], ["Zr", 0.9457, 0.5909, 0.1635], ["O", 0.2829, 0.14, 0.3642], ["O", 0.6869, 0.2932, 0.7027], ["Zr", 0.4125, 0.5204, 0.1897], ["O", 0.508, 0.9636, 0.0574], ["O", 0.489, 0.4662, 0.3729], ["O", 0.8395, 0.5094, 0.9933], ["O", 0.3867, 0.7722, 0.8399], ["O", 0.3002, 0.3843, 0.2121], ["O", 0.7566, 0.43, 0.5163], ["O", 0.0287, 0.5949, 0.3542], ["Y", 0.9016, 0.0036, 0.5755], ["O", 0.0288, 0.3699, 0.4061], ["O", 0.2423, 0.8072, 0.6002], ["Y", 0.4046, 0.6924, 0.6422], ["O", 0.2066, 0.3812, 0.8713], ["O", 0.9438, 0.3318, 0.8229], ["Zr", 0.6628, 0.6059, 0.0034], ["O", 0.942, 0.2009, 0.5775], ["O", 0.7431, 0.897, 0.9466], ["Zr", 0.179, 0.4753, 0.3396], ["O", 0.71, 0.0889, 0.538]]}, "run_times": ["r²SCAN and HSE06 on the channel in our DFT code, 2 runs (3 to 12 atoms): 24 to 45 s each on 16 vCPUs (AMD EPYC, Intel Xeon).", "melt, quench and vibrations of the glass with PET-MAD, 6 runs (99 atoms): 1,968 to 2,516 s each on 4 vCPUs (AMD EPYC).", "r²SCAN relaxation of the glass in our DFT code, 6 runs (99 atoms): 97 to 996 s each on 16 vCPUs (AMD EPYC, Intel Xeon).", "levels of the glass in our DFT code, once with HSE06 and twice with dielectric-dependent PBE0, 6 runs (99 atoms): 216 to 471 s each on 16 vCPUs (AMD EPYC, Intel Xeon).", "melt and quench of the film with PET-MAD, 16 runs (133 atoms): 1,495 to 4,224 s each on 4 vCPUs (AMD EPYC).", "relaxation of the sheet on the film with PET-MAD and D3, 16 runs (169 atoms): 485 to 996 s each on 4 vCPUs (AMD EPYC).", "r²SCAN+rVV10 relaxation of the stack in our DFT code, 16 runs (169 atoms): 69 to 184 s each on 16 vCPUs (AMD EPYC, Intel Xeon)."]}